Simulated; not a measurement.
{"formula": "Na2Fe(HPO3)2", "space_group": "Pnma", "property": "effective masses", "method": {"name": "r²SCAN+U without spin–orbit coupling or phonons, as the bare bands' conductivity masses, averaged over each edge's carriers at 300 K", "program": "The DFT code and BoltzTraP2 26.3.1"}, "notes": ["A carrier's mass is the harmonic mean over directions.", "The distance to the next band is the least at one k-point, among the states within 0.1 eV of the edge.", "The masses are averaged over magnetic domains.", "The moments are held in their order, which a real crystal may have lost at 300 K. Another order, even of nearly the same energy, can halve or double a heavy mass.", "Values are capped at 50 mₑ. A heavier mass is only rough, and the interpolation's noise can make it far too light.", "These masses can depend strongly on the U, and with the same U two codes differed by a quarter in one of our tests. Real carriers in such a crystal may hop as small polarons, which are left out.", "The remaining notes are on the crystal's structure and ground state.", "In our tests on oxides, the gap in r²SCAN with a U missed measured ones by 0.5 eV on average, and was about as often too wide as too narrow.", "r²SCAN+U can choose the wrong magnetic order, or give one to a crystal that really has none."], "caution": "Some of these results are doubtful; see the notes after them.", "values": {"electron_mass_mₑ": "over 50", "electron_masses_by_direction_mₑ": {"along b": "over 50", "along a": "over 50", "along c": "over 50"}, "electron_density_of_states_mass_mₑ": 15, "effective_density_of_conduction_states_at_300_K_per_cm3": 1.5e+21, "distance_to_the_next_conduction_band_of_its_spin_eV": 0.0, "hole_mass_mₑ": "over 50", "hole_masses_by_direction_mₑ": {"along c": "over 50", "along b": "over 50", "along a": "over 50"}, "hole_density_of_states_mass_mₑ": 25, "effective_density_of_valence_states_at_300_K_per_cm3": 3.2e+21, "distance_to_the_next_valence_band_of_its_spin_eV": 0.0}, "structure": {"cell": {"a": 12.046, "b": 5.466, "c": 9.208}, "sites": [["Na", "4c", 0.0953, 0.25, 0.2289], ["Na", "4c", 0.2199, 0.25, 0.8241], ["Fe", "4c", 0.3377, 0.25, 0.1365], ["H", "4c", 0.0775, 0.25, 0.4982], ["H", "4c", 0.4323, 0.25, 0.4902], ["P", "4c", 0.0161, 0.25, 0.6274], ["P", "4c", 0.3159, 0.25, 0.5047], ["O", "4c", 0.2661, 0.25, 0.3526], ["O", "4c", 0.3942, 0.25, 0.9151], ["O", "8d", 0.0517, 0.0211, 0.7113], ["O", "8d", 0.2119, 0.5176, 0.0899]], "relaxed_in": "r²SCAN+U (U = 2.5 eV on Fe)", "starting_structure": "a measured one from the Crystallography Open Database"}, "ground_state": {"method": "r²SCAN+U", "program": "dft", "energy_above_hull_meV_per_atom": 0, "magnetic_order": "antiferromagnetic"}, "notes_on_the_results": {"notes": ["Electrons: 58 mₑ along b, 74 along a and 110 along c, with a harmonic mean of 76. Their density-of-states mass, with all bands and valleys, is 15.3 mₑ. At the edge's own wavevector, the next band of its spin lies 0.04 eV higher. Among the states within 0.1 eV of the edge, that vertical distance falls to zero.", "Holes: 540 mₑ along c, 790 along b and 830 along a, with a harmonic mean of 690. Their density-of-states mass, with all bands and valleys, is 25.3 mₑ. At the edge's own wavevector, the next band of its spin lies 0.01 eV lower. Among the states within 0.1 eV of the edge, that vertical distance falls to zero.", "The magnetic cell is twice as large as the crystal's primitive cell. That folds the bands, so the next band can be the same one, brought from another wavevector.", "The interpolation failed our checks on a uniform k-mesh of 54 points, so these masses are from one of 120, with any finer points near the band edges."], "on_the_method": {"known_error": "We have no test on magnets or on bands as narrow as its electrons' and holes', whose masses depend strongly on the functional and the U, and whose real carriers often hop as small polarons."}}, "run_times": {"this_property": ["r²SCAN+U single point with band energies, 13 runs (104 atoms, 36 k-points, spin-polarised): from 2.8 min (bands at 1 k-point) to 12 min (bands at 160 k-points) on 16 vCPUs (AMD EPYC), summing to 1.8 h.", "BoltzTraP2, band interpolation and Boltzmann transport, 2 runs (104 atoms, 24 bands): 3 s (20 irreducible k-points) and 3 s (130 irreducible k-points) on 4 vCPUs (AMD EPYC).", "Together these used 29 vCPU-hours."]}}